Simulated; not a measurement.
{"formula": "Sn5TeSe4", "space_group": "I4", "property": "band gap", "method": {"name": "HSE06, without phonons or spin–orbit coupling, but for the values that name the coupling", "program": "dft", "known_error": "In our tests on 27 semiconductors to which it gave under 1 eV, HSE06 missed the measured gap by 0.2 eV on average."}, "notes": ["HSE06's band edges were sought on its k-mesh, at points where the ground state's bands lie at or near their edges, and where its own levels pointed to a narrower gap. So a place that symmetry doesn't fix is usually taken from those bands, and is only rough.", "The change that spin–orbit coupling makes to the gap is from HSE06 made self-consistent with it.", "In our tests on 16 gaps under 4 eV, HSE06 with the coupling was 0.2 eV narrower than measured on average, and it can be 1 eV narrower in an ionic crystal.", "Coordinates of k are in the reciprocal axes of the conventional cell.", "The remaining notes are on the crystal's structure and ground state.", "The ground state's two gaps alone don't show whether spin–orbit coupling has inverted the bands."], "caution": "Some of these results are doubtful; see the notes after them.", "values": {"band_gap_eV": 0.53, "gap_type": "indirect", "valence_top_at": "zone-boundary point k = (0.5, 0, 0.5)", "conduction_bottom_at": "near k = (0.56, 0.11, 0.47)", "least_direct_gap_eV": 0.57, "least_direct_gap_at": "near k = (0.5, 0, 0.43)", "band_gap_with_spin_orbit_eV": 0.36, "gap_type_with_spin_orbit": "indirect, but nearly direct", "least_direct_gap_with_spin_orbit_eV": 0.38}, "measured": ["Measured on SnSe0.8Te0.2 (alloy, Pnma): optical gap 0.6 eV (298 K, Te content approximately 20%, near solubility limit)."], "structure": {"cell": {"a": 9.589, "c": 6.144}, "sites": [["Sn", "2a", 0, 0, 0], ["Sn", "8c", 0.1083, 0.3071, 0.5275], ["Te", "2a", 0, 0, 0.489], ["Se", "8c", 0.1074, 0.2948, 0.9859]], "relaxed_in": "r²SCAN+rVV10", "starting_structure": "a calculated one from the Alexandria database"}, "ground_state": {"method": "r²SCAN+rVV10", "program": "dft", "energy_above_hull_meV_per_atom": 44, "band_gap_eV": 0.45, "band_gap_with_spin_orbit_eV": 0.28, "magnetic_order": "none"}, "notes_on_the_results": {"notes": ["At their nearest, the two edges' k-points lie 0.09 Å⁻¹ apart.", "In so narrow a gap the coupling may have inverted the bands, which this calculation doesn't check."]}, "run_times": {"this_property": ["HSE06 single point with band energies, 2 runs (10 atoms, bands at 5 k-points): 32 s (45 k-points) and 45 s (81 k-points) on 16 vCPUs (AMD EPYC).", "HSE06+SOC single point with band energies, 6 runs (10 atoms, 45 k-points): from 2.8 min (bands at 5 k-points) to 4.8 min (bands at 15 k-points) on 32 vCPUs (AMD EPYC), summing to 25 min.", "Together these used 14 vCPU-hours."]}}